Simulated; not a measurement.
{"formula": "HgCd3Se4", "space_group": "P-43m", "property": "point defect", "of": {"defect": "Se vacancy"}, "method": {"name": "r²SCAN+rVV10 supercell at one k-point, searched from several starting structures in PBEsol, corrected for its size, and set against HSE06's band edges", "program": "VASP 6.6.1, with our DFT code for the band edges and the permittivity, and pydefect 0.10.1 for the correction", "known_error": "Seven anion vacancies' levels were 0.6 eV from measured ones on average; formation energies were 0.5 eV off for Schottky and Frenkel pairs, nearly all in halides, and a like calculation of neutral oxygen vacancies was 0.8 eV off."}, "notes": ["Charges from +2 to −2 were calculated, in a supercell of 48 atoms whose images lie 10.6 Å apart. There, at one mean-value k-point, away from Γ, VASP relaxed 14 defect structures with PBEsol, and then, with r²SCAN+rVV10, the best at each charge that the defect held. A relaxation stops, often at its first step in the second functional, once it is predicted to gain under 4 meV more in the first or 8 meV in the second, and that gain is counted. One that runs out of steps may have up to 50 meV left. The size correction (after Kumagai and Oba) uses a static permittivity of 13.1.", "Only the nearest neighbours are listed, so longer bonds may be left out.", "The remaining notes are on the crystal's structure and ground state.", "Without spin–orbit coupling, a narrow gap in r²SCAN+rVV10 of a compound of Sb, Te, Hg or Tl can be too wide as well as too narrow.", "With spin–orbit coupling a gap in r²SCAN+rVV10 is usually too narrow, so it needn't be nearer the real one than the gap without."], "caution": "Some of these results are doubtful; see the notes after them.", "structure": {"cell": {"a": 6.112}, "sites": [["Hg", "1a", 0, 0, 0], ["Cd", "3c", 0, 0.5, 0.5], ["Se", "4e", 0.2516, 0.2516, 0.2516]], "relaxed_in": "r²SCAN+rVV10", "starting_structure": "a calculated one from the Alexandria database"}, "values": {"host_band_gap_eV": 1.07, "stable_charges": [2, 0], "transition_levels": [{"charges": "+2/0", "above_valence_band_eV": 0.69, "below_conduction_band_eV": 0.38}], "formation_energy_with_fermi_level_at_valence_band_top_eV": {"+2": 0.42, "0": 1.79, "-1": 3.51}, "formation_energy_with_fermi_level_in_mid_gap_eV": 1.49, "growth_for_these_energies": {"favours_the_defect": "most", "chemical_potentials_from_elements_at_0_K_eV": {"Se": -0.51}, "in_equilibrium_with": ["the phases into which the crystal would decompose, in its place", "elemental Hg", "solid HgSe from the Materials Project"]}, "opposite_growth": {"chemical_potentials_from_elements_at_0_K_eV": {"Se": 0.0}, "in_equilibrium_with": ["the phases into which the crystal would decompose, in its place", "elemental Se"], "adds_to_formation_energy_eV": 0.51}}, "ground_state": {"method": "r²SCAN+rVV10", "program": "our DFT code", "energy_above_hull_meV_per_atom": 9, "magnetic_order": "none"}, "notes_on_the_results": {"notes": ["Aligned by the mean electrostatic potential, HSE06's valence-band top lies 0.26 eV below r²SCAN+rVV10's, and its conduction-band bottom 0.26 eV above r²SCAN+rVV10's, whose gap is 0.55 eV with the supercell's settings. These values leave out spin–orbit coupling, which narrows the ground state's gap by 0.11 eV. Unless it is said below, a deep level stays put while those edges move, so its depth changes by that edge's shift.", "The level (+2/0) takes more than one electron at once (negative U), and there the charge +1 lies 0.35 eV higher by a hydrogen-like estimate.", "At a charge of +2, its 3 nearest Cd (at first 2.64 Å away) move about 0.65 Å outwards, and its nearest Hg (at first 2.66 Å away) moves about 0.65 Å outwards. At a charge of 0, one Hg atom nearby moves 1.7 Å towards the site, and then has 3 Cd at 3.06 to 3.43 Å and 3 Se at 3.21 to 3.28 Å.", "These energies put the crystal 9 meV per atom above its competing phases of other formulas, which is within the functional's error, so it is taken as level with them, which narrows the chemical potentials' range or fixes them.", "With the Fermi level at the valence-band top, the formation energy is 5.03 eV at a charge of −2. By these runs that charge is never stable, and in a larger cell the defect may not keep it."]}, "run_times": {"this_property": ["Our DFT code, r²SCAN single point, 2 runs (8 atoms): 7 s (54 k-points) and 10 s (256 k-points) on 4 vCPUs (AMD EPYC).", "Our DFT code, r²SCAN single point with band energies, 2 runs (8 atoms, 5×5×5 k-mesh): 6 s (bands at 2 k-points) and 14 s (bands at 36 k-points) on 4 vCPUs (AMD EPYC).", "Our DFT code, HSE06 single point (8 atoms, 5×5×5 k-mesh): 26 s on 16 vCPUs (AMD EPYC).", "Our DFT code, r²SCAN single point with band energies (8 atoms, 5×5×5 k-mesh, bands at 4 k-points): 6 s on 4 vCPUs (Intel Xeon 6975P-C).", "Our DFT code, r²SCAN DFPT Γ-point phonons, permittivity and Born charges with their ground state (8 atoms, 256 k-points, further k-points of its own for the field's response): 2.3 min on 4 vCPUs (AMD EPYC 9R45).", "pydefect, finite-size charge corrections, 16 runs: 2 to 4 s each on 4 vCPUs (Intel Xeon), summing to 46 s.", "Its runs, timed or not, include those on the perfect crystal, and any on an element, but not those behind its hull of competing phases."]}}